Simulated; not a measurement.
{"step": "WCl5* → WCl4* + Cl*", "covered_by": "Cl*, 8 in the cell, or 6.4 a nm²", "face": "tetragonal WSi₂(112)", "about": "Part of a network of reactions for the thermal atomic layer deposition of WSi2 on itself. The slab was cut from the crystal at rev-vdW-DF2's lattice (a = 3.226, c = 7.858 Å), and is 8.4 Å thick, with its lowest 57% of atoms held and Si outermost. In rev-vdW-DF2 it had the lowest surface energy of 19 endings of 9 low-index faces that aren't polar, each in its smallest cell, at chemical potentials midway between those of the film's equilibria with its two neighbouring solids. In rev-vdW-DF2's tests of this slab with Cl, CO and an adatom, a finer k-mesh than the energies' moved an energy of adsorption by up to 0.005 eV (0.3%), a wider cell (where the site was the same) by 0.04 eV (2.4%), and more held layers by 0.09 eV (5.5%), where the percentages are of those energies' mean size. Its outer atoms shift off their symmetric places, in patterns that lie within 0.02 eV a cell of one another. The film is taken to be this form of the crystal, though it may grow in another, or be amorphous.", "method": "Plane-wave PAW DFT in our DFT code. rev-vdW-DF2 made the structures and vibrations, from starts that learned potentials proposed, and r²SCAN+rVV10, optB88-vdW and RPBE are single points on those structures. optB88-vdW is close kin to rev-vdW-DF2, so their agreement shows little. RPBE has no dispersion, so it binds large fragments too weakly, to the slab and to each other. A star marks what is adsorbed. Energies are electronic, with no zero-point energy unless they say so. PET-MAD ran with D3 dispersion. The slab is W24Si60, with its lowest 48 atoms held, in a cell of 1.24 nm² by 27.5 Å, with a dipole correction. Its k-mesh is 2×2 shifted for structures and 3×3 for energies, which are extrapolated from a Gaussian smearing of 0.2 eV. Each energy had a search for lower electronic states. rev-vdW-DF2's also tested for a magnet, and the other methods have spin only where it found one. In a bond or a structure the slab's atoms are marked (s) and the layer's (l), and z is from the slab's highest atom under the layer alone. Atoms count as bonded within 1.22 times the sum of their covalent radii plus 0.1 Å, and hollows of different stacking aren't told apart. Wavenumbers are with the slab held still, so by the reduced mass the stretch of a bond to one of its atoms is too low, by up to about half where that atom is much the lighter. The layer is held still too, so the stretch of a heavy atom's bond to one of its light atoms can be several times too low. The layer's copies are spectators, and whatever the equation names is added to them. Every structure has that same count, which stay whole on the slab but are arranged anew, and its energy is taken against the layer alone, as its own search arranged it, which needn't be the lowest way. What is added can squeeze the spectators into the rest of a small cell, which can cost more than on a wide face at this coverage. Only a metal atom that is added, bare or in a complex, may bond to spectators, and not if one of its ligands is their like. Any other bond to one counts as another species, and so as another step. Whether such a layer would form, or last at a process's temperature, isn't tested here. Each reactant and product is at its lowest found, in a cell of its own with the whole layer. But WCl5* was sought by landing the free molecule, so a lower form may lie behind a barrier. A path may pass through such a form, and the values still count from the given one.", "the_layer_alone_in_rev-vdW-DF2": {"copies_by_their_bonds": {"Cl to 1 Si": 6, "Cl to 1 Si and 1 W": 2}, "it_rebuilds_the_face": "It moves atoms of the slab by up to about 1.3 Å."}, "search": "The learned potential PET-MAD began 18 scans and 40 guesses with the bonds half made, tried tops in 64 further arrangements of the spectators, and refined the lowest. DFT tried 1 of its lowest paths, and a lower one may exist. Moves between sites, of the spectators too, are taken to be faster than the step.", "known_errors": ["Against 15 barriers of small molecules on Ru, Rh, Ir and NiAl, derived from measurements (three are those of functionals that match molecular beams, one of them RPBE), the mean absolute error was 0.41 eV (46% of the mean size) in rev-vdW-DF2, 0.50 (55%) in r²SCAN+rVV10, 0.35 (39%) in optB88-vdW and 0.16 (18%) in RPBE. On average rev-vdW-DF2 put the 7 from the gas 0.56 eV (77%) too low, the 5 splittings on the surface 0.29 eV (31%) too low and the 3 recombinations 0.28 eV (22%) too high. In rev-vdW-DF2, 29 differences between them of over 0.2 eV (0.87 on average) were 58% off, and 86% had the right sign. So rev-vdW-DF2 missed our pass mark (0.2 eV and 25%, with differences under 50% off and 85% right in sign). RPBE met it. Trends between faces are barely tested. No measured case had a halogen, a precursor or a large ligand, or was on Mo or a silicide.", "In all 26 whole reactions that were checked against tabulated enthalpies (of metal halides, carbonyls and RuO₄), all four methods put the way from the gaseous precursor to the film too far uphill, by a mean 1.6 to 1.9 eV a molecule (47% to 57% of the mean size). Their spread doesn't show this error, and how it's shared among the steps is unknown.", "That check is of clean faces. Among spectators only two values were checked, water's binding among O on Ru and CO's barrier to burning among O on Rh (with 0.44 of a layer, against the measured 0.5), and the mean absolute error was 0.18 eV (20% of the mean size) in rev-vdW-DF2, 0.33 (37%) in r²SCAN+rVV10, 0.18 (21%) in optB88-vdW and 0.27 (30%) in RPBE. These are too few for a pass.", "A lower arrangement may exist. A fragment that is no step's reactant has seldom had such a start.", "Of 161 random states and tops on covered faces, a search twice as long from another seed found one lower by over 0.1 eV for 29 (18%), by 1.12 eV at most, and only a higher one for 25. It found one for 1 of the 2 that had none.", "In 14 random cases with no spin in the narrower cells, VASP's r²SCAN+rVV10 gave the saddles' heights over their two ends within 0.008 eV of this program's on average (1.0% of their mean size), and 0.04 eV at worst."], "outcome": "The top is a saddle that was converged on DFT's forces, with a negative curvature along its mode. DFT relaxations from its two sides gave the structures before and after it. Those could stop at 0.05 eV/Å, so either may be a shelf and no true minimum.", "top_above_the_reactants_eV": {"covered": {"rev-vdW-DF2": 1.0, "r²SCAN+rVV10": 1.23, "optB88-vdW": 1.08, "RPBE": 2.69, "range": "1.69 eV, 113% of their mean size (0.23 eV without RPBE)"}, "clean": {"rev-vdW-DF2": 0.1, "r²SCAN+rVV10": 0.07, "optB88-vdW": 0.08, "RPBE": -0.04}}, "top_above_the_free_molecule_eV": {"covered": {"rev-vdW-DF2": 0.4, "r²SCAN+rVV10": 0.56, "optB88-vdW": 0.3, "RPBE": 3.15, "range": "2.85 eV, 259% of their mean size (0.26 eV without RPBE)", "signs": "agree"}, "clean": {"rev-vdW-DF2": -2.8, "r²SCAN+rVV10": -3.12, "optB88-vdW": -2.8, "RPBE": -1.35}}, "rise_of_the_top_from_the_clean_face_eV": {"rev-vdW-DF2": 3.2, "r²SCAN+rVV10": 3.68, "optB88-vdW": 3.1, "RPBE": 4.5, "range": "1.40 eV, 39% of their mean size (0.58 eV without RPBE)", "signs": "agree"}, "rates": {"about": "By transition-state theory, at kT/h over the highest in free energy of the top and the two sides, with no tunnelling, diffusion or count of equivalent paths. Where two fragments meet, a constant is per site, and is to be multiplied by both coverages. The adsorbate's atoms vibrate harmonically on a rigid slab, with imaginary modes and those under 50 cm⁻¹ raised to that, which understates the entropy of what is loosely bound. They leave out the layer's own vibrations and the entropy of its arrangements. The products apart have no energy here, so no rise to them is counted.", "°C": [200, 300, 400], "forward": {"rev-vdW-DF2_zero_point_change_to_the_top_eV": 0.01, "rev-vdW-DF2_prefactor_over_the_top_at_300_°C_per_s": "5.8e+10", "log10_rate_constant_per_s": {"rev-vdW-DF2": [0.0, 1.9, 3.2], "r²SCAN+rVV10": [-2.5, -0.2, 1.4], "optB88-vdW": [-0.8, 1.2, 2.6], "RPBE": [-18.0, -13.0, -9.5], "range": [18.0, 14.9, 12.7], "range_without_RPBE": [2.5, 2.1, 1.8]}}, "from_the_gas": {"about": "Of an ideal gas that is trapped at every collision, and then either leaves or takes this step, on 15 sites a nm². It assumes a free way to where the path begins, which may be a ready hole in the layer, so the real chance may be orders of magnitude lower.", "collisions_per_site_and_s_at_10_Pa": [4200.0, 3900.0, 3600.0], "log10_chance_per_collision_if_the_way_in_is_free": {"rev-vdW-DF2": [-11.8, -10.8, -10.1], "r²SCAN+rVV10": [-13.5, -12.2, -11.3], "optB88-vdW": [-10.7, -9.9, -9.4], "RPBE": [-41.0, -35.0, -30.7], "range": [30.3, 25.1, 21.3], "range_without_RPBE": [2.8, 2.3, 1.9]}}}, "in_rev-vdW-DF2": {"apart": {"WCl5*": "Cl to 1 Si"}, "along_the_path": {"before": {"eV_against_the_top_on_the_structures_mesh": -0.06, "parting_W1–Cl3_Å": 2.77, "bonded": "W to 2 Si; Cl to 1 Si; Cl to 1 Si and 1 W"}, "top": {"eV_against_the_top_on_the_structures_mesh": 0.0, "parting_W1–Cl3_Å": 3.26, "bonded": "W to 2 Si; Cl to 1 Si; Cl to 1 Si and 1 W"}, "after": {"eV_against_the_top_on_the_structures_mesh": -0.3, "parting_W1–Cl3_Å": 4.11, "bonded": "W to 2 Si; Cl to 1 Si; Cl to 1 Si and 1 W"}}, "at_the_top": {"bonds_to_the_slab_Å": {"W1–Si(s)": [2.53, 2.65], "Cl3–Si(s)": [2.15], "Cl4–Si(s)": [2.41], "Cl4–W(s)": [2.5]}, "own_bonds_Å": {"W1–Cl2": 2.23, "W1–Cl4": 2.85, "W1–Cl5": 2.26, "W1–Cl6": 2.27}, "bader_charge_e": -1.08, "bader_charges_e": {"W1": 1.45, "Cl2": -0.41, "Cl3": -0.68, "Cl4": -0.58, "Cl5": -0.45, "Cl6": -0.41}, "work_function_eV": {"the_layer_alone": 5.76, "with_it": 5.54}, "moment_of_the_cell_μB": 0.59, "wavenumbers_cm-1": "39 65 82 96 112 116 123 132 140 165 168 178 195 248 293 366 372 395", "to_the_nearest_spectators_Å": ["Cl2–Cl(l) 3.14", "Cl3–Cl(l) 3.17", "Cl6–Cl(l) 3.18"], "structure_Å": "W1 0.00 0.00 1.43; Cl2 -1.89 0.22 2.60; Cl3 -1.70 -2.78 1.56; Cl4 2.56 -0.43 0.24; Cl5 0.93 2.06 1.33; Cl6 1.22 -0.77 3.18; Si(s) -0.78 -0.37 -1.08; Si(s) 0.80 -2.09 0.24; Si(s) -1.80 -3.54 -0.44; W(s) 3.27 0.50 -1.97; Cl(l) -2.29 3.07 1.34; Cl(l) -2.13 -5.72 0.46; Cl(l) 1.73 -3.46 1.56"}}, "notes": ["WCl5* is bound differently on the clean face (W to 2 Si and 1 W; Cl to 1 Si (×4)), so the two faces' values are of unlike states.", "Where a top lies below the reactants or the products, the barrier is only the rise to the higher of those.", "In RPBE the reactant lies above the free molecule at this structure, so barriers and rates from that state mean little there."], "doubts": ["Some of these results are doubtful; see the notes after them."], "notes_on_the_results": {"doubts": ["WCl5*, with the layer, moves an atom of the slab by about 1.64 Å, so it doesn't simply lie on the face as that was cut.", "On a rigid slab the saddle has no imaginary mode, so its lowest one is left out of the rates.", "The top, with the layer, moves an atom of the slab by about 1.77 Å, so it doesn't simply lie on the face as that was cut."]}, "run_times": ["a search for a fragment's layers with the learned potential PET-MAD (102 atoms): 2,910 s on 16 vCPUs (AMD EPYC).", "anneals by molecular dynamics, and relaxations with a learned potential, and not DFT (92 atoms): 104 s on one shared H100.", "relaxations with a learned potential, and not DFT (92 atoms): 2 s on one shared H100.", "rev-vdW-DF2 relaxation of a slab in our DFT code, 5 runs (92 atoms): 60 to 141 s each on 16 vCPUs (AMD EPYC).", "rev-vdW-DF2 single point on a slab in our DFT code, with a search for lower electronic states, 6 runs (92 to 98 atoms): 34 to 503 s each on 16 vCPUs (AMD EPYC, Intel Xeon).", "a search for a fragment's poses with the learned potential PET-MAD (90 atoms): 1,185 s on 16 vCPUs (AMD EPYC).", "a search for a step's saddles with the learned potential PET-MAD, 2 runs (90 to 98 atoms): 1,359 to 2,129 s each on 16 vCPUs (AMD EPYC, Intel Xeon).", "a search for a fragment's poses among spectators with the learned potential PET-MAD (98 atoms): 1,184 s on 16 vCPUs (Intel Xeon).", "rev-vdW-DF2 search for a saddle and its ends in our DFT code, with the learned potential PET-MAD choosing the steps, 4 runs (98 atoms): 456 to 1,863 s each on 16 vCPUs (AMD EPYC, Intel Xeon).", "r²SCAN+rVV10 single point on a slab in our DFT code, with a search for lower electronic states, 3 runs (92 to 98 atoms): 116 to 896 s each on 16 vCPUs (AMD EPYC, Intel Xeon).", "optB88-vdW single point on a slab in our DFT code, with a search for lower electronic states, 3 runs (92 to 98 atoms): 55 to 432 s each on 16 vCPUs (Intel Xeon).", "RPBE single point on a slab in our DFT code, with a search for lower electronic states, 3 runs (92 to 98 atoms): 40 to 252 s each on 16 vCPUs (Intel Xeon).", "rev-vdW-DF2 force constants of an adsorbate by finite differences in our DFT code (98 atoms): 1,391 s on 16 vCPUs (Intel Xeon)."]}